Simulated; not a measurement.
{"formula": "Mg2CoF6", "space_group": "R3", "property": "Bader charges", "method": {"name": "r²SCAN+U (U = 2.3 eV on Co), with Bader's analysis of the density", "program": "our DFT code", "known_error": "In our tests on over 100 crystals, our DFT code's and VASP's mean charges of an element differed by 0.01 e in the median, and by about 0.3 e at most, in perchlorates, where our DFT code's match a calculation with all the electrons."}, "notes": ["A Bader charge is not an oxidation state: in a salt it's usually smaller, and in an alloy it also counts how the atoms share the space.", "Our own script averages the atoms' charges, and gives any maximum of the density on a bond between two like atoms of a non-metal or metalloid to those atoms.", "The remaining notes are on the crystal's structure and ground state.", "In our tests on five chlorides and bromides, the gap in r²SCAN with a U was up to 1.5 eV too narrow. We have tested no fluoride, whose gap may be several eV too narrow.", "r²SCAN+U can choose the wrong magnetic order, or give one to a crystal that really has none."], "caution": "The crystal's structure or ground state is in some doubt; see the notes after the results.", "values": {"mean_charges_e": {"Mg": 1.79, "Co": 1.55, "F": -0.86}, "mean_basin_volumes_Å3": {"Mg": 4.5, "Co": 9.3, "F": 14.8}}, "structure": {"cell": {"a": 5.173, "c": 13.943}, "sites": [["Mg", "3a", 0, 0, 0], ["Mg", "3a", 0, 0, 0.198], ["Co", "3a", 0, 0, 0.5049], ["F", "9b", 0.0115, 0.3399, 0.5916], ["F", "9b", 0.0308, 0.6286, 0.7666]], "relaxed_in": "r²SCAN+U (U = 2.3 eV on Co)", "starting_structure": "a calculated one from the Alexandria database"}, "ground_state": {"method": "r²SCAN+U", "program": "our DFT code", "energy_above_hull_meV_per_atom": 85, "magnetic_order": "ferromagnetic", "kind_of_order_is_decided_in_this_method": false}, "notes_on_the_results": {"notes": ["The remaining notes are on the crystal's structure and ground state.", "The magnetic order is undecided, since the lowest states are too close to rank with confidence."]}, "run_times": {"this_property": ["Our DFT code, r²SCAN+U single point with Bader charges (9 atoms, 8×8×8 k-mesh, spin-polarised): 22 s on 16 vCPUs (AMD EPYC)."]}}